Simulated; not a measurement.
{"series": "A molecule parts over two of the surface's atoms (the etchant: HCl; the surface: InP(100)-(2×2), ending in P dimers with one H each; the atoms to which its halves are drawn: In and PH)", "what_changes": "the proton's relay", "about": "These values are gathered from the members' own records, and the series may have further members that aren't given here. A pair of members is compared in the methods that have both. The methods disagree on it if two put it in opposite orders, each by more than any stated margin, and it's otherwise too close to tell if one is within that margin. Signs are counted likewise. A percentage is null where the mean size is within the margin. Agreement between methods doesn't show that they're right.", "quantities": [{"quantity": "the barrier from the lowest earlier minimum on the surface to the saddle, in eV", "methods_and_checks": ["Plane-wave PAW DFT on slabs in the DFT code, with no zero-point terms. A learned potential proposed the structures, r²SCAN+rVV10 converged them, and any other method is a single point on those. This sort of step hasn't been checked against measurements. Where 17 saddles from the same search were set against experiments, mostly for small molecules on silicon and metals, r²SCAN+rVV10's energy from the gas was off by 0.38 eV on average (70% of their mean size), and too low in 16. RPBE has no dispersion term, so can put a state that dispersion binds, as it does a large adsorbed molecule, far too high. The methods' agreement is therefore also counted without it."], "members": [{"member": "H₂O", "note": "Its own record lists a doubt.", "r²SCAN+rVV10": 0.71, "HSE06-D3(BJ)": 0.83, "rev-vdW-DF2": 0.67, "RPBE": 0.75, "ωB97M-V": 0.84}, {"member": "none", "r²SCAN+rVV10": 0.62, "HSE06-D3(BJ)": 0.74, "rev-vdW-DF2": 0.58, "RPBE": 0.65, "ωB97M-V": 0.83}], "agreement": {"margin": 0.03, "all methods but RPBE": {"on_each_member's_sign": {"agree": 2, "disagree": 0}, "on_each_pair's_order": {"agree": 0, "disagree": 0, "too_close_to_tell": 1}}, "all methods": {"on_each_member's_sign": {"agree": 2, "disagree": 0}, "on_each_pair's_order": {"agree": 0, "disagree": 0, "too_close_to_tell": 1}}, "HSE06-D3(BJ) against r²SCAN+rVV10": {"on_each_member's_sign": {"agree": 2, "disagree": 0}, "on_each_pair's_order": {"agree": 1, "disagree": 0}, "mean_difference": 0.12, "mean_absolute_difference_as_percent_of_the_mean_size": 18.0, "mean_absolute_difference_in_changes_between_members_as_percent_of_their_mean_size": 0.0}, "rev-vdW-DF2 against r²SCAN+rVV10": {"on_each_member's_sign": {"agree": 2, "disagree": 0}, "on_each_pair's_order": {"agree": 1, "disagree": 0}, "mean_difference": -0.04, "mean_absolute_difference_as_percent_of_the_mean_size": 6.0, "mean_absolute_difference_in_changes_between_members_as_percent_of_their_mean_size": 0.0}, "ωB97M-V against r²SCAN+rVV10": {"on_each_member's_sign": {"agree": 2, "disagree": 0}, "on_each_pair's_order": {"agree": 0, "disagree": 0, "too_close_to_tell": 1}, "mean_difference": 0.17, "mean_absolute_difference_as_percent_of_the_mean_size": 25.6, "mean_absolute_difference_in_changes_between_members_as_percent_of_their_mean_size": 88.9}, "RPBE against r²SCAN+rVV10": {"on_each_member's_sign": {"agree": 2, "disagree": 0}, "on_each_pair's_order": {"agree": 1, "disagree": 0}, "mean_difference": 0.035, "mean_absolute_difference_as_percent_of_the_mean_size": 5.3, "mean_absolute_difference_in_changes_between_members_as_percent_of_their_mean_size": 11.1}}}, {"quantity": "the largest rise on the whole way from the reactants to the products, any desorption included, in eV", "methods_and_checks": ["Plane-wave PAW DFT on slabs in the DFT code, with no zero-point terms. A learned potential proposed the structures, r²SCAN+rVV10 converged them, and any other method is a single point on those. This sort of step hasn't been checked against measurements. Where 17 saddles from the same search were set against experiments, mostly for small molecules on silicon and metals, r²SCAN+rVV10's energy from the gas was off by 0.38 eV on average (70% of their mean size), and too low in 16. RPBE has no dispersion term, so can put a state that dispersion binds, as it does a large adsorbed molecule, far too high. The methods' agreement is therefore also counted without it."], "members": [{"member": "H₂O", "note": "Its own record lists a doubt.", "r²SCAN+rVV10": 0.71, "HSE06-D3(BJ)": 0.83, "rev-vdW-DF2": 0.67, "RPBE": 0.75, "ωB97M-V": 0.84}, {"member": "none", "r²SCAN+rVV10": 0.62, "HSE06-D3(BJ)": 0.74, "rev-vdW-DF2": 0.58, "RPBE": 0.65, "ωB97M-V": 0.83}], "agreement": {"margin": 0.03, "all methods but RPBE": {"on_each_member's_sign": {"agree": 2, "disagree": 0}, "on_each_pair's_order": {"agree": 0, "disagree": 0, "too_close_to_tell": 1}}, "all methods": {"on_each_member's_sign": {"agree": 2, "disagree": 0}, "on_each_pair's_order": {"agree": 0, "disagree": 0, "too_close_to_tell": 1}}, "HSE06-D3(BJ) against r²SCAN+rVV10": {"on_each_member's_sign": {"agree": 2, "disagree": 0}, "on_each_pair's_order": {"agree": 1, "disagree": 0}, "mean_difference": 0.12, "mean_absolute_difference_as_percent_of_the_mean_size": 18.0, "mean_absolute_difference_in_changes_between_members_as_percent_of_their_mean_size": 0.0}, "rev-vdW-DF2 against r²SCAN+rVV10": {"on_each_member's_sign": {"agree": 2, "disagree": 0}, "on_each_pair's_order": {"agree": 1, "disagree": 0}, "mean_difference": -0.04, "mean_absolute_difference_as_percent_of_the_mean_size": 6.0, "mean_absolute_difference_in_changes_between_members_as_percent_of_their_mean_size": 0.0}, "ωB97M-V against r²SCAN+rVV10": {"on_each_member's_sign": {"agree": 2, "disagree": 0}, "on_each_pair's_order": {"agree": 0, "disagree": 0, "too_close_to_tell": 1}, "mean_difference": 0.17, "mean_absolute_difference_as_percent_of_the_mean_size": 25.6, "mean_absolute_difference_in_changes_between_members_as_percent_of_their_mean_size": 88.9}, "RPBE against r²SCAN+rVV10": {"on_each_member's_sign": {"agree": 2, "disagree": 0}, "on_each_pair's_order": {"agree": 1, "disagree": 0}, "mean_difference": 0.035, "mean_absolute_difference_as_percent_of_the_mean_size": 5.3, "mean_absolute_difference_in_changes_between_members_as_percent_of_their_mean_size": 11.1}}}, {"quantity": "the saddle's energy from the gas, in eV", "methods_and_checks": ["Plane-wave PAW DFT on slabs in the DFT code, with no zero-point terms. A learned potential proposed the structures, r²SCAN+rVV10 converged them, and any other method is a single point on those. This sort of step hasn't been checked against measurements. Where 17 saddles from the same search were set against experiments, mostly for small molecules on silicon and metals, r²SCAN+rVV10's energy from the gas was off by 0.38 eV on average (70% of their mean size), and too low in 16. RPBE has no dispersion term, so can put a state that dispersion binds, as it does a large adsorbed molecule, far too high. The methods' agreement is therefore also counted without it."], "members": [{"member": "H₂O", "note": "Its own record lists a doubt.", "r²SCAN+rVV10": -0.22, "HSE06-D3(BJ)": -0.08, "rev-vdW-DF2": -0.15, "RPBE": 0.58, "ωB97M-V": 0.08}, {"member": "none", "r²SCAN+rVV10": 0.22, "HSE06-D3(BJ)": 0.3, "rev-vdW-DF2": 0.22, "RPBE": 0.61, "ωB97M-V": 0.47}], "agreement": {"margin": 0.03, "all methods but RPBE": {"on_each_member's_sign": {"agree": 1, "disagree": 1}, "on_each_pair's_order": {"agree": 1, "disagree": 0}}, "all methods": {"on_each_member's_sign": {"agree": 1, "disagree": 1}, "on_each_pair's_order": {"agree": 0, "disagree": 0, "too_close_to_tell": 1}}, "HSE06-D3(BJ) against r²SCAN+rVV10": {"on_each_member's_sign": {"agree": 2, "disagree": 0}, "on_each_pair's_order": {"agree": 1, "disagree": 0}, "mean_difference": 0.11, "mean_absolute_difference_as_percent_of_the_mean_size": 50.0, "mean_absolute_difference_in_changes_between_members_as_percent_of_their_mean_size": 13.6}, "rev-vdW-DF2 against r²SCAN+rVV10": {"on_each_member's_sign": {"agree": 2, "disagree": 0}, "on_each_pair's_order": {"agree": 1, "disagree": 0}, "mean_difference": 0.035, "mean_absolute_difference_as_percent_of_the_mean_size": 15.9, "mean_absolute_difference_in_changes_between_members_as_percent_of_their_mean_size": 15.9}, "ωB97M-V against r²SCAN+rVV10": {"on_each_member's_sign": {"agree": 1, "disagree": 1}, "on_each_pair's_order": {"agree": 1, "disagree": 0}, "mean_difference": 0.275, "mean_absolute_difference_as_percent_of_the_mean_size": 125.0, "mean_absolute_difference_in_changes_between_members_as_percent_of_their_mean_size": 11.4}, "RPBE against r²SCAN+rVV10": {"on_each_member's_sign": {"agree": 1, "disagree": 1}, "on_each_pair's_order": {"agree": 0, "disagree": 0, "too_close_to_tell": 1}, "mean_difference": 0.595, "mean_absolute_difference_as_percent_of_the_mean_size": 270.5, "mean_absolute_difference_in_changes_between_members_as_percent_of_their_mean_size": 93.2}}}, {"quantity": "the adsorption energy, in eV", "methods_and_checks": ["Plane-wave PAW DFT on slabs in the DFT code, with no zero-point terms. A learned potential proposed the structures, r²SCAN+rVV10 converged them, and any other method is a single point on those. This sort of step hasn't been checked against measurements. Where 17 saddles from the same search were set against experiments, mostly for small molecules on silicon and metals, r²SCAN+rVV10's energy from the gas was off by 0.38 eV on average (70% of their mean size), and too low in 16. RPBE has no dispersion term, so can put a state that dispersion binds, as it does a large adsorbed molecule, far too high. The methods' agreement is therefore also counted without it."], "members": [{"member": "H₂O", "note": "Its own record lists a doubt.", "HSE06-D3(BJ)": -0.91, "rev-vdW-DF2": -0.82, "RPBE": -0.17, "ωB97M-V": -0.76}, {"member": "none", "r²SCAN+rVV10": -0.4, "HSE06-D3(BJ)": -0.44, "rev-vdW-DF2": -0.36, "RPBE": -0.04, "ωB97M-V": -0.36}]}, {"quantity": "the reaction energy, in eV", "methods_and_checks": ["Plane-wave PAW DFT on slabs in the DFT code, with no zero-point terms. A learned potential proposed the structures, r²SCAN+rVV10 converged them, and any other method is a single point on those. This sort of step hasn't been checked against measurements. Where 17 saddles from the same search were set against experiments, mostly for small molecules on silicon and metals, r²SCAN+rVV10's energy from the gas was off by 0.38 eV on average (70% of their mean size), and too low in 16. RPBE has no dispersion term, so can put a state that dispersion binds, as it does a large adsorbed molecule, far too high. The methods' agreement is therefore also counted without it. A relay comes back unchanged, so it can't change this energy. Any differences here only show which forms of the surface and the product each case's search found."], "members": [{"member": "H₂O", "note": "Its own record lists a doubt.", "r²SCAN+rVV10": -1.05, "HSE06-D3(BJ)": -0.95, "rev-vdW-DF2": -0.99, "RPBE": -0.73, "ωB97M-V": -1.08}, {"member": "none", "note": "Its path ends as Cl (on 2 In) + *PH–H.", "r²SCAN+rVV10": -1.05, "HSE06-D3(BJ)": -0.95, "rev-vdW-DF2": -0.99, "RPBE": -0.74, "ωB97M-V": -1.08}], "agreement": {"margin": 0.03, "all methods but RPBE": {"on_each_member's_sign": {"agree": 2, "disagree": 0}, "on_each_pair's_order": {"agree": 0, "disagree": 0, "too_close_to_tell": 1}}, "all methods": {"on_each_member's_sign": {"agree": 2, "disagree": 0}, "on_each_pair's_order": {"agree": 0, "disagree": 0, "too_close_to_tell": 1}}, "HSE06-D3(BJ) against r²SCAN+rVV10": {"on_each_member's_sign": {"agree": 2, "disagree": 0}, "on_each_pair's_order": {"agree": 0, "disagree": 0, "too_close_to_tell": 1}, "mean_difference": 0.1, "mean_absolute_difference_as_percent_of_the_mean_size": 9.5, "mean_absolute_difference_in_changes_between_members_as_percent_of_their_mean_size": null}, "rev-vdW-DF2 against r²SCAN+rVV10": {"on_each_member's_sign": {"agree": 2, "disagree": 0}, "on_each_pair's_order": {"agree": 0, "disagree": 0, "too_close_to_tell": 1}, "mean_difference": 0.06, "mean_absolute_difference_as_percent_of_the_mean_size": 5.7, "mean_absolute_difference_in_changes_between_members_as_percent_of_their_mean_size": null}, "ωB97M-V against r²SCAN+rVV10": {"on_each_member's_sign": {"agree": 2, "disagree": 0}, "on_each_pair's_order": {"agree": 0, "disagree": 0, "too_close_to_tell": 1}, "mean_difference": -0.03, "mean_absolute_difference_as_percent_of_the_mean_size": 2.9, "mean_absolute_difference_in_changes_between_members_as_percent_of_their_mean_size": null}, "RPBE against r²SCAN+rVV10": {"on_each_member's_sign": {"agree": 2, "disagree": 0}, "on_each_pair's_order": {"agree": 0, "disagree": 0, "too_close_to_tell": 1}, "mean_difference": 0.315, "mean_absolute_difference_as_percent_of_the_mean_size": 30.0, "mean_absolute_difference_in_changes_between_members_as_percent_of_their_mean_size": null}}}]}